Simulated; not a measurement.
{"formula": "Tl4Ce3InS8", "space_group": "R-3m", "property": "band gap", "method": {"name": "HSE06, without phonons or spin–orbit coupling", "program": "dft", "known_error": "We have no test on such magnets, and in our tests on 44 magnetic insulators of 3d metals HSE06 missed the measured gap by 0.7 eV on average."}, "notes": ["Whether the gap is direct is left open, since the calculated cell is nearly 4 copies of a smaller one, whose bands it folds together.", "Spin–orbit coupling, which is left out, may narrow or close this gap.", "In our tests on 202 insulators with thallium, it took 0.15 eV off the gap in the median, and up to 1.0.", "HSE06 with spin–orbit coupling isn't set up here for magnets.", "The remaining notes are on the crystal's structure and ground state.", "r²SCAN leaves the 4f electron of trivalent Ce at the Fermi level, which can make an insulator a metal. A partly filled 4f shell has several states in r²SCAN, and a calculation can end in one that is up to 0.1 eV per atom above the lowest.", "r²SCAN+rVV10 can give a metal moments that are too large, or that the real one lacks, and can choose the wrong order."], "caution": "The crystal's structure or ground state is in some doubt; see the notes after the results.", "values": {"band_gap_eV": 0.57, "gap_type": null, "least_direct_gap_eV": null, "band_gap_with_spin_orbit_eV": null}, "structure": {"cell": {"a": 8.216, "c": 22.241}, "sites": [["Tl", "3a", 0, 0, 0], ["Tl", "9e", 0.5, 0, 0], ["Ce", "9d", 0.5, 0, 0.5], ["In", "3b", 0, 0, 0.5], ["S", "6c", 0, 0, 0.2359], ["S", "18h", 0.1736, 0.8264, 0.0992]], "relaxed_in": "r²SCAN+rVV10", "starting_structure": "a calculated one from the Alexandria database"}, "ground_state": {"method": "r²SCAN+rVV10", "program": "dft", "energy_above_hull_meV_per_atom": 37, "band_gap_eV": 0.0, "band_gap_with_spin_orbit_eV": 0.0, "magnetic_order": "ferrimagnetic", "kind_of_order_is_decided_in_this_method": false}, "notes_on_the_results": {"notes": ["The structure was relaxed as a metal's, since r²SCAN+rVV10 leaves it no gap.", "The remaining notes are on the crystal's structure and ground state.", "The magnetic order is undecided, since the states that were compared may fill their orbitals differently."]}, "run_times": {"this_property": ["HSE06 single point with band energies, 2 runs (16 atoms, 36 k-points, spin-polarised): 16 min (bands at 5 k-points) and 23 min (bands at 10 k-points) on 16 vCPUs (Intel Xeon).", "HSE06 single point with band energies (16 atoms, 36 k-points, bands at 10 k-points, spin-polarised): 11 min on 32 vCPUs (Intel Xeon).", "PBEsol+U single point, with its SCF unconverged, 2 runs (16 atoms, 9 k-points, spin-polarised): 6.9 to 10 min each on 4 vCPUs (Intel Xeon).", "PBEsol+U single point, 2 runs (16 atoms, 9 k-points, spin-polarised): 27 s to 7.7 min each on 4 vCPUs (Intel Xeon).", "PBEsol+U search for the lowest filling of the orbitals (16 atoms, 9 k-points, spin-polarised, light settings): 64 s on 4 vCPUs (Intel Xeon).", "Together these used 18 vCPU-hours."]}}